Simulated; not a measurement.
{"formula": "Y3Cu2Ge4", "space_group": "C2/m", "property": "orbital make-up of the electronic states", "method": {"name": "r²SCAN, with Löwdin's projections of the states", "program": "our DFT code", "known_error": "In our tests on 61 crystals, our DFT code and VASP agreed within 0.05 eV on a centre and 1 point on a share nine times in ten, but another choice of orbitals often changes a share by 10 to 60% of itself, and typically moves a centre by 0.1 eV, or by 0.3 for an early metal's d and 0.7 for a metal's p."}, "notes": ["Our DFT code projects the states on free atoms' orbitals, made orthogonal by Löwdin's method, and our own script averages over energy, so counts and shares are approximate.", "A shell's centre is the mean energy of the middle 80% of its filled states, over all its element's atoms, and its marks are the means around their 10% and 90% points. Its count includes its share of the bonds, so a formally empty shell has one too.", "Energies are from the Fermi level, and states are counted down to −12 eV, or −17 for Y 4d, Ge 4s and Ge 4p. A shell may have gaps between its marks, so its centre is a mean and needn't be a level. Weight in a distant band can pull a mark far out, and the centre too.", "Densities of states are of both spins, and are converged to about 5%, except beside narrow peaks and in dips. Those at the Fermi level are averaged over about 0.1 eV, so beside a steep edge they take in its tail.", "The rest of the states lies in shells that aren't named, such as most elements' outer s, or in no orbital, as between the atoms. Most metals' empty p shells aren't projected on, so their neighbours' counts and shares take in part of that weight.", "The d shell of Y is wide enough to take in part of the neighbours' states, so its weight in the filled states and at the Fermi level can be too high."], "values": {"filled_shells": {"Y 4d": {"electrons_per_atom": 2.1, "centre_eV": -2.55, "lower_mark_eV": -7.9, "upper_mark_eV": -0.4}, "Cu 3d": {"electrons_per_atom": 9.7, "centre_eV": -3.71, "lower_mark_eV": -4.5, "upper_mark_eV": -2.6}, "Ge 4s": {"electrons_per_atom": 1.3, "centre_eV": -9.24, "lower_mark_eV": -11.3, "upper_mark_eV": -4.7}, "Ge 4p": {"electrons_per_atom": 3.1, "centre_eV": -3.18, "lower_mark_eV": -6.6, "upper_mark_eV": -1.0}}, "states_at_the_fermi_level_per_eV_per_atom": 0.38, "mean_states_per_eV_per_atom_in_ranges_from_the_fermi_level": {"−1.5 to 0 eV": 0.43, "−0.3 to 0 eV": 0.34, "0 to 0.3 eV": 0.38, "0 to 1.5 eV": 0.3}, "shares_at_the_fermi_level_percent": {"Y 4d": 68, "Ge 4p": 16, "Cu 3d": 5, "Ge 4s": 2, "the rest": 9}, "states_at_the_fermi_level_per_eV_per_atom_of_its_element": {"Y 4d": 0.78, "Cu 3d": 0.08, "Ge 4s": 0.019, "Ge 4p": 0.14}}, "structure": {"cell": {"a": 10.743, "b": 4.151, "c": 8.118, "beta": 101.91}, "sites": [["Y", "2a", 0, 0, 0], ["Y", "4i", 0.3388, 0, 0.3321], ["Cu", "4i", 0.3892, 0, 0.7157], ["Ge", "4i", 0.0626, 0, 0.3859], ["Ge", "4i", 0.2872, 0, 0.9402]], "relaxed_in": "r²SCAN", "starting_structure": "a calculated one from the Alexandria database"}, "ground_state": {"method": "r²SCAN", "program": "our DFT code", "energy_above_hull_meV_per_atom": 0, "magnetic_order": "none"}, "notes_on_the_results": {"notes": ["Within 1.5 eV of the Fermi level the density of states, per eV and atom and averaged over about 0.1 eV, is highest (0.67) at the lower end of that range. Within 1.5 eV of the Fermi level it is lowest (0.17) at +1.10 eV."]}, "run_times": {"this_property": ["Our DFT code, r²SCAN single point with density of states (9 atoms, 405 k-points, 2,601-point k-mesh for the density of states): 41 s on 16 vCPUs (AMD EPYC)."]}}